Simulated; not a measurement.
{"formula": "Ba2TmInSe5", "space_group": "Cmc2_1", "property": "electric field gradients and quadrupole couplings", "method": {"name": "r²SCAN+rVV10", "program": "our DFT code", "known_error": "In our tests on 74 crystals, 83 quadrupole couplings of various elements lay typically 10% from the measured ones, and within 25% four times in five, though small ones can be far off."}, "notes": ["The gradients are for atoms at rest. Vzz is the tensor's principal value of largest size. A coupling is the size of eQVzz/h, for the isotope's tabulated quadrupole moment Q (Stone, IAEA, INDC(NDS)-0833, 2021). A site's number counts its element's sites in the structure's order.", "Spin–orbit coupling is left out, which can move the gradients at and beside In. In our tests it moved some heavy elements' by next to nothing, and Bi's in Bi₂Se₃ by over half.", "Any hyperfine field from the 4f moments of Tm is left out.", "The remaining notes are on the crystal's structure and ground state.", "Tm is calculated as trivalent, with its 4f electrons held in the core, so their moment and levels are left out. Its PAW file is pslibrary's, regenerated with an added f projector that was set by agreement with VASP.", "Tm's empty 4f level may really lie below the conduction band, and narrow the gap.", "The gap in r²SCAN+rVV10 is typically 20 to 30% too narrow, by our tests."], "caution": "Some of these results are doubtful; see the notes after them.", "structure": {"cell": {"a": 4.24, "b": 18.746, "c": 13.303}, "sites": [["Ba", "4a", 0, 0.1178, 0], ["Ba", "4a", 0, 0.1334, 0.3689], ["Tm", "4a", 0, 0.2108, 0.6641], ["In", "4a", 0, 0.4478, 0.2445], ["Se", "4a", 0, 0.0515, 0.6304], ["Se", "4a", 0, 0.2911, 0.0268], ["Se", "4a", 0, 0.3119, 0.3108], ["Se", "4a", 0, 0.3551, 0.6816], ["Se", "4a", 0, 0.495, 0.9158]], "relaxed_in": "r²SCAN+rVV10", "starting_structure": "a calculated one from the Open Quantum Materials Database"}, "values": {"sites": {"Ba1": {"Vzz_1e21_V_per_m2": -6.56, "asymmetry": 0.38, "isotope": "137Ba", "quadrupole_coupling_size_MHz": 37.5, "highest_NQR_line_MHz": 19.2}, "Ba2": {"Vzz_1e21_V_per_m2": 3.2, "asymmetry": 0.98, "isotope": "137Ba", "quadrupole_coupling_size_MHz": 18.2, "highest_NQR_line_MHz": 10.5}, "Tm": {"Vzz_1e21_V_per_m2": null}, "In": {"Vzz_1e21_V_per_m2": 10.3, "asymmetry": 0.85, "Vzz_axis": "towards a neighbouring Se", "isotope": "115In", "quadrupole_coupling_size_MHz": 192, "highest_NQR_line_MHz": 30.0}, "Se1": {"Vzz_1e21_V_per_m2": -19.5, "asymmetry": 0.84}, "Se2": {"Vzz_1e21_V_per_m2": 3.9, "asymmetry": 0.74}, "Se3": {"Vzz_1e21_V_per_m2": 11.9, "asymmetry": 0.46}, "Se4": {"Vzz_1e21_V_per_m2": 2.94, "asymmetry": 0.76}, "Se5": {"Vzz_1e21_V_per_m2": 27.2, "asymmetry": 0.03}}}, "ground_state": {"method": "r²SCAN+rVV10", "program": "our DFT code", "energy_above_hull_meV_per_atom": 0, "magnetic_order_without_4f_moments": "none"}, "notes_on_the_results": {"notes": ["In 10²¹ V/m², Vzz comes out as +4.37 (asymmetry 0.36) at Tm. That isn't given as a value, since the 4f electrons are frozen as a round shell, which leaves out their own gradient.", "By Löwdin's projections, In's p orbital along the axis of Vzz holds 0.51 electrons, and the two across it 0.56 each on average. These counts move charge from anions to cations, so they compare only between sites with like neighbours, and to about 0.03 electron. In our tests an imbalance of under 0.2 electron followed the gradient poorly.", "Where the asymmetry is near 1, Vzz's sign and axis say little."]}, "run_times": {"this_property": ["Our DFT code, r²SCAN+rVV10 single point with electric field gradients (18 atoms, 80 k-points): 25 s on 16 vCPUs (AMD EPYC).", "Our DFT code, r²SCAN+rVV10 single point (18 atoms, 80 k-points): 45 s on 16 vCPUs (AMD EPYC).", "Together these used 19 vCPU-minutes."]}}